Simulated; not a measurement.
{"formula": "K4La3PuTe8", "space_group": "R-3m", "property": "electric field gradients and quadrupole couplings", "method": {"name": "r²SCAN+rVV10", "program": "dft", "known_error": "In our tests on 74 crystals, none a known magnet or with a U, 83 quadrupole couplings lay typically 10% from the measured ones, but small ones can be far off, and in four salts with nearly degenerate d orbitals Fe's Mössbauer splittings were mostly 1.6 to 3 times too large."}, "notes": ["The gradients are for atoms at rest. Vzz is the tensor's principal value of largest size. A coupling is the size of eQVzz/h, for the isotope's tabulated quadrupole moment Q (Stone, IAEA, INDC(NDS)-0833, 2021). A site's number counts its element's sites in the structure's order.", "Spin–orbit coupling is left out, which can move the gradients at and beside Pu and Te. In our tests it moved some heavy elements' by next to nothing, and Bi's in Bi₂Se₃ by over half.", "The remaining notes are on the crystal's structure and ground state.", "A partly filled 5f shell has several states in r²SCAN, and a calculation can end in one that is up to 0.1 eV per atom above the lowest, with another gap and another ranking of the magnetic orders.", "With moments on an open 5f shell, the gap in r²SCAN+rVV10 was typically one to two thirds of HSE06's in our tests, both without spin–orbit coupling, which may narrow them.", "r²SCAN+rVV10 can choose the wrong magnetic order, or give one to a crystal that really has none."], "caution": "The crystal's structure or ground state is in some doubt; see the notes after the results.", "structure": {"cell": {"a": 9.323, "c": 24.19}, "sites": [["K", "3a", 0, 0, 0], ["K", "9e", 0.5, 0, 0], ["La", "9d", 0.5, 0, 0.5], ["Pu", "3b", 0, 0, 0.5], ["Te", "6c", 0, 0, 0.2406], ["Te", "18h", 0.164, 0.836, 0.5727]], "relaxed_in": "r²SCAN+rVV10", "starting_structure": "a calculated one from the Alexandria database"}, "values": {"sites": {"K1": {"Vzz_1e21_V_per_m2": -0.59, "asymmetry": 0.09, "isotope": "39K", "quadrupole_coupling_size_MHz": 0.858, "highest_NQR_line_MHz": 0.43}, "K2": {"Vzz_1e21_V_per_m2": -0.63, "asymmetry": 0.13, "isotope": "39K", "quadrupole_coupling_size_MHz": 0.926, "highest_NQR_line_MHz": 0.464}, "La": {"Vzz_1e21_V_per_m2": 1.95, "asymmetry": 0.3, "isotope": "139La", "quadrupole_coupling_size_MHz": 9.69, "highest_NQR_line_MHz": 2.06}, "Pu": {"Vzz_1e21_V_per_m2": null}, "Te1": {"Vzz_1e21_V_per_m2": 0.66, "asymmetry": 0.18}, "Te2": {"Vzz_1e21_V_per_m2": 3.17, "asymmetry": 0.26}}}, "ground_state": {"method": "r²SCAN+rVV10", "program": "dft", "energy_above_hull_meV_per_atom": 1, "magnetic_order": "ferromagnetic", "kind_of_order_is_decided_in_this_method": false}, "notes_on_the_results": {"notes": ["In 10²¹ V/m², Vzz comes out as +6.45 (asymmetry 0.69) at Pu. That isn't given as a value, since the f shell may be partly filled, and this calculation can't be relied on for which of its orbitals are filled.", "The gradients are those of the magnetic state, whose order, uneven filling of the orbitals or slight distortion can give a site a gradient or an asymmetry that the structure's symmetry forbids. Where it makes a site's atoms differ, the largest is given. Vzz runs from +1.86 to +1.95 at La and from +1.39 to +3.17 at Te2. An NQR line leaves out the hyperfine field of that order, which would split it.", "The remaining notes are on the crystal's structure and ground state.", "The ground state's moments on plutonium are the spins alone, without the orbital moments that spin–orbit coupling brings. The real moments on plutonium, and their order, may be quite different, or they may vanish."]}, "run_times": {"this_property": ["r²SCAN+rVV10 single point with electric field gradients (16 atoms, 72 k-points, spin-polarised): 5.6 min on 16 vCPUs (Intel Xeon)."]}}